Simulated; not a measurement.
{"material": "PdSi on InGaP₂(110)", "family": "semiconductors under one contact", "design": {"semiconductor": "InGaP2", "face": "(110)", "contact": "PdSi"}, "name": "PdSi on InGaP₂(110)", "semiconductor": "InGaP2", "semiconductor_face": "(110)", "contact": "PdSi", "contact_structure": "MnP type", "contact_space_group": "Pnma", "spin": "none, so any magnetic order is left out", "terminating_element": null, "segregated_element": null, "method": "Periodic cells of alternating semiconductor and contact, each with two interfaces and its own orientation of the contact, which takes the strain. The learned potential PET-MAD chose each cell's endings and arrangement. Our DFT code then relaxed all but the semiconductor's middle in r²SCAN (PAW, 480 eV). A barrier joins r²SCAN's Fermi level to the bulk's HSE06 band edges through the electrostatic potential in that middle, with spin–orbit coupling in the valence edge. It and the interface energy are means of the cell's two interfaces. The interface energy is against the bulk semiconductor and the strained contact, whose strain energy is the learned potential's, at the chemical potentials given, which are in the middle of any range that is left free, and against the pure element for any added atoms. That with no reservoir has each cell at the potentials that favour it least, of those that the two crystals allow with the difference between the two mixed elements held as given. A relaxation has settled once its forces are under 0.12 eV/Å and the next step promises under 0.03 eV, or once they are under 0.35 eV/Å and two steps have gained under 0.03 eV.", "check_against_measurements": {"summary": "The calculated electron barriers were compared with 84 published values, for cleanly laid metals and a few silicides on 16 semiconductors, and their difference between two semiconductors under one contact was 0.42 eV off (root mean square), or 0.38 eV without two partly finished cases. Diamond, SiC, GaN and ZnO were then set aside, as their barriers had been 0.6 to 1.2 eV off in separate checks of changing the contact, and on the other eleven it was 0.30 eV off, against 0.58 eV for predicting none, with barriers that were 0.16 eV too low on average, and nearly 0.4 eV on ZnS, ZnTe and CdTe. The difference between two contacts on one III–V crystal was worse than predicting none, and so was that between two nitrides or other such compounds on Si or Ge. On Ge, counting a later comparison, six of the seven contacts that were calculated under 0.35 eV measure 0.49 to 0.60. The ordered alloys, InAs, GaSb, AlSb, AlP, BP, BAs, BeTe, CdSe, the polar faces of CdS, compound contacts on any of these but Si and Ge, hole barriers, interface energies and the effect of changing the face are unchecked.", "properties": {"electron barrier": {"bar": "missed, with an error in a change of 0.42 eV, against a bar of 0.40 and 1.50 for predicting no change, once two partly finished cases are counted", "least_change_taken_as_resolved": "0.45 eV"}}, "failed": {"a barrier's change between two contacts on one III–V crystal": "an error in a change of 0.22 eV, against a bar of 0.40 and 0.17 for predicting no change", "a barrier's change between two nitrides or other such compounds on Si or Ge": "an error in a change of 0.36 eV, against a bar of 0.40 and 0.26 for predicting no change"}}, "notes": ["every interface is clean and at 0 K; the search lets the outer 3 to 4 Å of each crystal mix, which for a reactive metal can take up most or all of the contact, as that may be only 11 Å thick", "the search is short and can miss the lowest arrangement, and the barriers have no image lowering or band bending", "the k-mesh is shifted to leave out the zone's centre, so states at a band's very edge aren't sampled; a negative barrier means that the Fermi level lies in the band, and its size is rough", "VASP supplied the band edges' small steps from the k-mesh to the true extrema, and the spin–orbit shift", "the two mixed elements' chemical potentials differ as the energies of formation of InP and GaP do, or as nearly as the contact allows", "InGaP₂ is an ordered crystal, which stands for the alloy with equal parts"], "caution": "Some of these results are doubtful; see the notes after them.", "electron_barrier_eV": 0.93, "hole_barrier_eV": 0.8, "hse06_band_gap_eV": 1.73, "interface_energy_J_per_m2": 0.78, "interface_energy_with_no_reservoir_J_per_m2": 1.16, "values_are": "means over the cells", "cells_without_a_result": 0, "barrier_standard_error_eV": 0.14, "barrier_standard_error_is": "from the 0.14 eV by which such a contact's cells usually scatter", "chemical_potentials_against_the_elements_eV": {"In": -0.35, "Ga": -0.64, "P": -0.35, "Pd": -0.51, "Si": -0.51}, "cells": [{"contact_face": "(010)", "contact_strains_percent": [2.4, -2.1], "area_angstrom2": 68.6, "formula": "Ga19In22P39Pd38Si33", "electron_barrier_eV": 0.93, "hole_barrier_eV": 0.8, "interface_energy_J_per_m2": 0.78, "k_mesh": [6, 2, 1], "largest_force_eV_per_angstrom": 0.074, "relaxation_settled": true, "thickest_mixed_layer_angstrom": 2.4, "contact_atoms": 71, "contact_atoms_over_3.6_angstrom_from_the_semiconductors": 46, "structure_from_the_learned_potential": {"lattice_angstrom": [[0.0, 5.714, 0.0], [-12.006, 0.0, 0.0], [1.277, 0.051, 42.369]], "species": ["Pd", "Pd", "Si", "Si", "Pd", "Pd", "Si", "Si", "Pd", "Pd", "Si", "Pd", "Si", "Pd", "In", "In", "Pd", "In", "In", "P", "P", "Si", "P", "P", "P", "P", "Ga", "Ga", "Ga", "In", "In", "In", "P", "P", "P", "Ga", "P", "Ga", "P", "Ga", "P", "P", "In", "P", "In", "P", "In", "Ga", "P", "Ga", "P", "Ga", "P", "P", "In", "P", "In", "P", "In", "Ga", "P", "Ga", "P", "Ga", "P", "P", "In", "P", "In", "P", "In", "Ga", "P", "Ga", "P", "Ga", "P", "P", "P", "P", "In", "In", "In", "Ga", "Ga", "Ga", "P", "P", "P", "In", "P", "In", "P", "P", "In", "Pd", "Ga", "Pd", "Si", "Pd", "Pd", "Si", "Pd", "Si", "Si", "Si", "Pd", "Si", "Pd", "Pd", "Pd", "Si", "Si", "Si", "Si", "Pd", "Pd", "Pd", "Pd", "Pd", "Pd", "Si", "Si", "Si", "Si", "Pd", "Pd", "Si", "Si", "Si", "Si", "Pd", "Pd", "Pd", "Pd", "Pd", "Pd", "Si", "Si", "Si", "Si", "Pd", "Pd", "Si", "Si", "Si", "Si", "Pd", "Pd", "Pd", "Pd"], "cartesian_positions_angstrom": [[-10.836, 2.507, -16.331], [-4.205, 5.293, -16.373], [-0.388, 0.59, -16.254], [-2.573, 3.47, -16.245], [-10.074, 5.366, -16.267], [-4.802, 2.41, -16.248], [-8.571, 3.445, -16.106], [-6.583, 0.497, -16.146], [-1.916, 5.236, -14.748], [-1.124, 2.349, -14.72], [-5.69, 4.196, -14.756], [-7.05, 2.272, -14.627], [-3.284, 1.455, -14.566], [-7.872, 5.101, -14.321], [-11.393, 4.43, -14.157], [-9.654, 1.47, -14.007], [-5.08, 0.428, -13.574], [-2.078, 2.911, -12.21], [-6.001, 2.67, -12.055], [-4.131, 4.499, -12.041], [-8.134, 4.217, -11.954], [-9.914, 2.822, -11.735], [-11.772, 4.113, -11.656], [-2.017, 1.305, -10.16], [-9.937, 1.364, -10.001], [-6.007, 1.229, -9.985], [-7.991, 5.624, -10.024], [-4.004, 5.658, -9.988], [-11.968, 5.781, -9.967], [-1.993, 2.81, -8.074], [-6.008, 2.84, -8.025], [-10.006, 2.902, -7.967], [-0.015, 4.433, -7.996], [-3.985, 4.375, -7.989], [-7.999, 4.409, -7.98], [-8.004, 0.0, -6.003], [-10.005, 1.308, -6.003], [-4.002, 0.0, -6.003], [-6.003, 1.308, -6.003], [0.0, 0.0, -6.003], [-2.001, 1.308, -6.003], [-8.004, 4.406, -4.002], [-10.005, 2.857, -4.002], [-4.002, 4.406, -4.002], [-6.003, 2.857, -4.002], [0.0, 4.406, -4.002], [-2.001, 2.857, -4.002], [-8.004, 0.0, -2.001], [-10.005, 1.308, -2.001], [-4.002, 0.0, -2.001], [-6.003, 1.308, -2.001], [0.0, 0.0, -2.001], [-2.001, 1.308, -2.001], [-8.004, 4.406, 0.0], [-10.005, 2.857, 0.0], [-4.002, 4.406, 0.0], [-6.003, 2.857, 0.0], [0.0, 4.406, 0.0], [-2.001, 2.857, 0.0], [-8.004, 0.0, 2.001], [-10.005, 1.308, 2.001], [-4.002, 0.0, 2.001], [-6.003, 1.308, 2.001], [0.0, 0.0, 2.001], [-2.001, 1.308, 2.001], [-8.004, 4.406, 4.002], [-10.005, 2.857, 4.002], [-4.002, 4.406, 4.002], [-6.003, 2.857, 4.002], [0.0, 4.406, 4.002], [-2.001, 2.857, 4.002], [-8.004, 0.0, 6.003], [-10.005, 1.308, 6.003], [-4.002, 0.0, 6.003], [-6.003, 1.308, 6.003], [0.0, 0.0, 6.003], [-2.001, 1.308, 6.003], [-0.003, 4.409, 7.995], [-8.013, 4.401, 7.99], [-4.006, 4.418, 8.029], [-10.018, 2.865, 7.992], [-6.007, 2.862, 8.003], [-2.0, 2.86, 8.012], [-8.068, 5.699, 9.984], [-11.979, 5.679, 10.017], [-3.994, 5.762, 10.025], [-1.965, 1.276, 9.994], [-10.022, 1.333, 9.991], [-6.054, 1.276, 9.993], [-6.215, 2.934, 11.874], [-4.009, 4.276, 11.922], [-1.947, 2.776, 12.021], [-11.939, 4.434, 12.096], [-8.134, 4.65, 12.114], [-9.952, 2.771, 12.102], [-10.056, 5.946, 13.383], [-8.169, 1.562, 14.14], [-6.648, 5.236, 14.164], [-4.38, 4.345, 14.171], [-11.804, 2.388, 14.228], [-0.611, 5.202, 14.264], [-2.046, 1.408, 14.256], [-5.848, 2.418, 14.459], [-11.107, 0.636, 15.704], [-5.19, 0.544, 15.804], [-1.248, 3.435, 15.808], [-2.89, 5.339, 15.816], [-7.358, 3.597, 15.856], [-3.522, 2.484, 15.896], [-8.88, 5.432, 16.033], [-9.577, 2.551, 16.073], [-4.293, 4.338, 17.555], [-10.318, 4.344, 17.589], [-2.139, 1.47, 17.568], [-8.152, 1.463, 17.615], [-11.888, 2.461, 17.641], [-5.886, 2.462, 17.514], [-0.577, 5.318, 17.471], [-6.57, 5.317, 17.651], [-2.849, 5.346, 19.263], [-8.879, 5.33, 19.316], [-11.191, 0.591, 19.261], [-5.136, 0.631, 19.289], [-1.3, 3.493, 19.279], [-7.292, 3.449, 19.274], [-3.592, 2.492, 19.264], [-9.591, 2.472, 19.305], [-4.29, 4.339, 20.982], [-10.323, 4.331, 20.994], [-2.165, 1.481, 20.989], [-8.148, 1.492, 21.003], [-11.879, 2.464, 20.985], [-5.858, 2.468, 20.995], [-0.597, 5.326, 21.018], [-6.576, 5.327, 20.982], [-2.877, 5.333, 22.711], [-8.871, 5.337, 22.664], [-11.142, 0.628, 22.696], [-5.162, 0.621, 22.7], [-1.297, 3.457, 22.711], [-7.286, 3.45, 22.724], [-3.598, 2.478, 22.708], [-9.587, 2.488, 22.722], [-4.345, 4.309, 24.38], [-10.258, 4.373, 24.449], [-2.143, 1.478, 24.393], [-8.155, 1.474, 24.433], [-11.877, 2.487, 24.432], [-5.874, 2.437, 24.481], [-0.567, 5.331, 24.364], [-6.603, 5.301, 24.353]]}, "structure_relaxed_in_r2scan": {"lattice_angstrom": [[0.0, 5.714, 0.0], [-12.006, 0.0, 0.0], [1.293, 0.071, 42.397]], "species": ["Pd", "Pd", "Si", "Si", "Pd", "Pd", "Si", "Si", "Pd", "Pd", "Si", "Pd", "Si", "Pd", "In", "In", "Pd", "In", "In", "P", "P", "Si", "P", "P", "P", "P", "Ga", "Ga", "Ga", "In", "In", "In", "P", "P", "P", "Ga", "P", "Ga", "P", "Ga", "P", "P", "In", "P", "In", "P", "In", "Ga", "P", "Ga", "P", "Ga", "P", "P", "In", "P", "In", "P", "In", "Ga", "P", "Ga", "P", "Ga", "P", "P", "In", "P", "In", "P", "In", "Ga", "P", "Ga", "P", "Ga", "P", "P", "P", "P", "In", "In", "In", "Ga", "Ga", "Ga", "P", "P", "P", "In", "P", "In", "P", "P", "In", "Pd", "Ga", "Pd", "Si", "Pd", "Pd", "Si", "Pd", "Si", "Si", "Si", "Pd", "Si", "Pd", "Pd", "Pd", "Si", "Si", "Si", "Si", "Pd", "Pd", "Pd", "Pd", "Pd", "Pd", "Si", "Si", "Si", "Si", "Pd", "Pd", "Si", "Si", "Si", "Si", "Pd", "Pd", "Pd", "Pd", "Pd", "Pd", "Si", "Si", "Si", "Si", "Pd", "Pd", "Si", "Si", "Si", "Si", "Pd", "Pd", "Pd", "Pd"], "cartesian_positions_angstrom": [[-10.839, 2.507, -16.255], [-4.227, 5.289, -16.438], [-0.414, 0.567, -16.259], [-2.586, 3.492, -16.318], [-10.135, 5.354, -16.236], [-4.797, 2.404, -16.34], [-8.572, 3.47, -16.122], [-6.578, 0.499, -16.176], [-1.956, 5.204, -14.752], [-1.233, 2.319, -14.733], [-5.686, 4.194, -14.859], [-7.024, 2.266, -14.652], [-3.371, 1.382, -14.66], [-7.829, 5.095, -14.324], [-11.463, 4.38, -14.15], [-9.58, 1.45, -13.988], [-5.113, 0.381, -13.556], [-2.065, 2.941, -12.208], [-6.02, 2.653, -12.068], [-4.147, 4.482, -12.007], [-8.13, 4.235, -11.934], [-9.9, 2.822, -11.73], [-11.75, 4.115, -11.64], [-2.006, 1.307, -10.164], [-9.925, 1.369, -9.994], [-6.0, 1.233, -9.974], [-7.988, 5.629, -10.008], [-3.992, 5.672, -9.977], [-11.953, 5.784, -9.962], [-1.984, 2.814, -8.076], [-6.003, 2.844, -8.022], [-10.002, 2.9, -7.966], [-0.008, 4.434, -7.991], [-3.979, 4.374, -7.987], [-7.994, 4.406, -7.972], [-8.004, 0.0, -6.003], [-10.005, 1.308, -6.003], [-4.002, 0.0, -6.003], [-6.003, 1.308, -6.003], [0.0, 0.0, -6.003], [-2.001, 1.308, -6.003], [-8.004, 4.406, -4.002], [-10.005, 2.857, -4.002], [-4.002, 4.406, -4.002], [-6.003, 2.857, -4.002], [0.0, 4.406, -4.002], [-2.001, 2.857, -4.002], [-8.004, 0.0, -2.001], [-10.005, 1.308, -2.001], [-4.002, 0.0, -2.001], [-6.003, 1.308, -2.001], [0.0, 0.0, -2.001], [-2.001, 1.308, -2.001], [-8.004, 4.406, 0.0], [-10.005, 2.857, 0.0], [-4.002, 4.406, 0.0], [-6.003, 2.857, 0.0], [0.0, 4.406, 0.0], [-2.001, 2.857, 0.0], [-8.004, 0.0, 2.001], [-10.005, 1.308, 2.001], [-4.002, 0.0, 2.001], [-6.003, 1.308, 2.001], [0.0, 0.0, 2.001], [-2.001, 1.308, 2.001], [-8.004, 4.406, 4.002], [-10.005, 2.857, 4.002], [-4.002, 4.406, 4.002], [-6.003, 2.857, 4.002], [0.0, 4.406, 4.002], [-2.001, 2.857, 4.002], [-8.004, 0.0, 6.003], [-10.005, 1.308, 6.003], [-4.002, 0.0, 6.003], [-6.003, 1.308, 6.003], [0.0, 0.0, 6.003], [-2.001, 1.308, 6.003], [0.001, 4.41, 7.998], [-8.006, 4.403, 7.994], [-4.002, 4.421, 8.024], [-10.013, 2.873, 7.983], [-6.003, 2.861, 8.013], [-1.994, 2.862, 8.012], [-8.066, 5.714, 9.984], [-11.949, 5.689, 10.013], [-3.983, 5.775, 10.01], [-1.942, 1.278, 9.999], [-10.009, 1.352, 9.974], [-6.047, 1.285, 10.015], [-6.216, 2.97, 11.887], [-3.988, 4.284, 11.876], [-1.928, 2.804, 12.005], [-11.872, 4.441, 12.09], [-8.158, 4.653, 12.098], [-9.92, 2.74, 12.125], [-10.054, 5.988, 13.421], [-8.137, 1.565, 14.127], [-6.646, 5.228, 14.19], [-4.375, 4.346, 14.116], [-11.861, 2.343, 14.224], [-0.565, 5.172, 14.269], [-2.079, 1.362, 14.221], [-5.864, 2.43, 14.48], [-11.119, 0.633, 15.749], [-5.167, 0.556, 15.801], [-1.256, 3.428, 15.832], [-2.893, 5.332, 15.753], [-7.372, 3.604, 15.888], [-3.51, 2.5, 15.859], [-8.912, 5.418, 16.079], [-9.581, 2.531, 16.028], [-4.255, 4.33, 17.555], [-10.355, 4.292, 17.588], [-2.183, 1.444, 17.568], [-8.133, 1.472, 17.604], [-11.901, 2.426, 17.662], [-5.866, 2.453, 17.496], [-0.603, 5.303, 17.468], [-6.541, 5.306, 17.627], [-2.864, 5.368, 19.325], [-8.892, 5.339, 19.251], [-11.202, 0.593, 19.253], [-5.148, 0.642, 19.286], [-1.312, 3.527, 19.279], [-7.28, 3.458, 19.244], [-3.59, 2.501, 19.28], [-9.573, 2.483, 19.313], [-4.307, 4.306, 20.989], [-10.291, 4.318, 20.983], [-2.171, 1.466, 21.002], [-8.155, 1.441, 20.993], [-11.896, 2.448, 20.942], [-5.887, 2.442, 20.994], [-0.569, 5.31, 21.056], [-6.579, 5.291, 20.971], [-2.898, 5.338, 22.694], [-8.875, 5.352, 22.693], [-11.128, 0.656, 22.701], [-5.206, 0.642, 22.722], [-1.273, 3.461, 22.701], [-7.283, 3.469, 22.743], [-3.593, 2.491, 22.71], [-9.579, 2.506, 22.678], [-4.379, 4.316, 24.352], [-10.251, 4.35, 24.475], [-2.125, 1.457, 24.358], [-8.189, 1.484, 24.468], [-11.857, 2.464, 24.449], [-5.897, 2.423, 24.5], [-0.558, 5.31, 24.343], [-6.626, 5.29, 24.414]]}}], "notes_on_the_results": {"notes": ["in its cell the two crystals have mixed, so the interface isn't abrupt: the barrier there is that of the mixed layer found, and not of the contact's own crystal and face, and the interface energy includes the heat of that reaction, as far as this thin cell and short search let it go", "the search could add or remove atoms at the chemical potentials given, as if from a reservoir, and the interface energy includes what that gained; had the two crystals been their only source, with pure elements left over or the alloy's proportions shifted, the same cells would give 1.16 J/m², or less if those elements reacted in turn"]}, "run_times": ["structure search with the learned potential PET-MAD (151 atoms): 461 s on 16 vCPUs (Intel Xeon).", "r²SCAN relaxation in our DFT code (151 atoms): 200 s on 16 vCPUs (AMD EPYC).", "r²SCAN single point in our DFT code (151 atoms): 707 s on 16 vCPUs (AMD EPYC)."]}